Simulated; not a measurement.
{"formula": "La3Ag2Zn2Si4", "space_group": "Immm", "property": "plasma frequency and Fermi velocity", "method": {"name": "r²SCAN", "program": "The DFT code and BoltzTraP2 26.3.1", "known_error": "In our tests on 28 metals, its plasma frequencies missed the measured ones by 13% in the median and were mostly too high, most of all in the magnets Fe and FeSn, at 1.7 and 2.6 times the measured."}, "notes": ["BoltzTraP2 interpolated the bands from 1056 irreducible k-points. The sums over the Fermi surface are at 300 K, without spin–orbit coupling. The plasma frequency is Drude's, unscreened. All electrons are taken to have one mean free path λ, which isn't calculated. Correlations that make electrons heavier are left out."], "structure": {"cell": {"a": 4.268, "b": 4.345, "c": 25.279}, "sites": [["La", "2a", 0, 0, 0], ["La", "4j", 0.5, 0, 0.351], ["Ag", "4j", 0.5, 0, 0.0962], ["Zn", "4i", 0, 0, 0.2501], ["Si", "4i", 0, 0, 0.4528], ["Si", "4j", 0.5, 0, 0.1952]], "relaxed_in": "r²SCAN", "starting_structure": "a calculated one from the Open Quantum Materials Database"}, "values": {"plasma_frequency_eV": 2.62, "rms_fermi_velocity_1e5_m_per_s": 3.73, "resistivity_times_mean_free_path_1e-16_ohm_m2": 29.7, "lowest_plasma_frequency_eV": 1.79, "highest_plasma_frequency_eV": 2.98, "resistivity_times_mean_free_path_along_best_axis_1e-16_ohm_m2": 22.0, "resistivity_times_mean_free_path_along_worst_axis_1e-16_ohm_m2": 54.2}, "ground_state": {"method": "r²SCAN", "program": "dft", "energy_above_hull_meV_per_atom": 46, "magnetic_order": "none"}, "notes_on_the_results": {"notes": ["The plasma frequency is 2.98 eV along b, 2.91 along a and 1.79 along c, with a root mean square of 2.62. On their own k-mesh, these sums have 0.40 states per eV and atom at the Fermi level.", "The resistivity times λ is 22.0 × 10⁻¹⁶ Ω m² along a, 27.0 along b and 54.2 along c, with a harmonic mean of 29.7."]}, "run_times": {"this_property": ["r²SCAN single point with band energies, 7 runs (11 atoms, 200 k-points): from 13 s (bands at 75 k-points) to 48 s (bands at 1,056 k-points) on 16 vCPUs (Intel Xeon), summing to 3.4 min.", "BoltzTraP2, band interpolation and Boltzmann transport, 4 runs (11 atoms, 5 bands): from 3 s (75 irreducible k-points) to 7 s (1,056 irreducible k-points) on 4 vCPUs (AMD EPYC), summing to 17 s.", "Together these used 56 vCPU-minutes."]}}